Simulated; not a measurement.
{"formula": "TlPuF4", "space_group": "P4/mmm", "property": "relaxed structure and formation energy", "method": {"name": "r²SCAN+U (U = 1 eV on Pu)", "program": "dft", "known_error": "On 18 oxides and halides of Np and Pu in our tests, each left out of the fit of its elements' energies, it missed measured formation enthalpies by 0.04 eV per atom on average, but, partly against estimated enthalpies, it put some halides 0.05 to 0.27 too low."}, "notes": ["A learned potential took the relaxation's first steps, and DFT finished it. No distortion of lower symmetry was looked for, except any that an order of spins or orbitals brings, so the crystal may be unstable against one.", "The values with spin–orbit coupling rest on a further run, with no atom moved and the spins started along c. All the others leave it out.", "The hull is built from a list of measured and predicted phases of these elements, in the same method. Most of those were relaxed by a learned potential and then loosely by DFT, which in a few left the potential's cell as it was.", "The energies of the metals with a U, and of O₂, F₂ and Cl₂, each have a shift that is fitted to measured formation enthalpies.", "The density takes Pu's mass number as 244.", "The formation energy is relative to hcp Tl, Pu's fitted energy and F₂'s fitted energy.", "Our list of phases has no other structure of this formula, so none was compared.", "The moments on plutonium are the spins alone, without the orbital moment, which opposes the spin and is usually as large or larger. The real moments on plutonium, and their order, may be quite different, or they may vanish. With five 5f electrons plutonium's real moment is about 1 μB at most, and with six it is zero, so a larger spin here doesn't mean a larger real moment.", "Plutonium has no stable isotope, so this crystal is radioactive.", "Its gap is called direct or indirect in the zone of the magnetic cell, which is twice as large as the crystal's primitive cell and folds its bands.", "The formation energy isn't corrected for spin–orbit coupling.", "In our tests on NpO₂ and PuO₂, the gap in r²SCAN+U was 0.9 to 1.4 eV too narrow (against the measured gaps in McCleskey et al., J. Appl. Phys. 113, 013515, 2013).", "With spin–orbit coupling a gap in r²SCAN+U is usually too narrow, so it needn't be nearer the real one than the gap without.", "r²SCAN+U can choose the wrong magnetic order, or give one to a crystal that really has none."], "caution": "Some of these results are doubtful; see the notes after them.", "values": {"formation_energy_eV_per_atom": -3.419, "energy_above_hull_meV_per_atom": 32, "band_gap_eV": 1.67, "gap_is_direct": true, "least_direct_gap_eV": 1.67, "density_g_per_cm3": 8.15, "volume_Å3_per_atom": 17.82, "magnetic_order": "antiferromagnetic", "kind_of_order_is_decided_in_this_method": true, "net_moment_μB_per_formula_unit": 0.0, "band_gap_with_spin_orbit_eV": 1.15, "dimensions_of_bonding": 3, "is_polar": false, "nearest_neighbours_Å": {"Pu–F": 2.4, "Tl–F": 2.83}, "neighbours": {"Tl": "8 F at 2.83 Å [distorted TlF₈ cube]", "Pu": "8 F at 2.40 Å [PuF₈ cube]", "F": "2 Pu at 2.40 Å (114° apart) and 2 Tl at 2.83 Å"}, "lowest_mixture_of_other_formulas": [{"formula": "PuF3", "space_group": "P6_3cm", "share_of_atoms": 0.667, "formation_energy_eV_per_atom": -4.229, "structure_is_by_analogy": true}, {"formula": "TlF", "space_group": "Pbcm", "share_of_atoms": 0.333, "formation_energy_eV_per_atom": -1.893, "structure_is_from": "the Materials Project"}], "energy_above_that_mixture_meV_per_atom": 32}, "structure": {"cell": {"a": 4.024, "c": 6.603}, "sites": [["Tl", "1a", 0, 0, 0], ["Pu", "1d", 0.5, 0.5, 0.5], ["F", "4i", 0, 0.5, 0.301]], "relaxed_in": "r²SCAN+U (U = 1 eV on Pu)", "before_relaxation": {"source": "a calculated one, made by putting other elements into a structure from the Materials Project or the Crystallography Open Database and relaxing it with the learned potential PET-OMat", "space_group": "P4/mmm", "cell": {"a": 4.053, "c": 6.699}, "sites": [["Tl", "1a", 0, 0, 0], ["Pu", "1d", 0.5, 0.5, 0.5], ["F", "4i", 0, 0.5, 0.3038]]}}, "notes_on_the_results": {"notes": ["Through its 8 F, Tl shares edges with 4 Tl and 8 Pu. Through its 8 F, Pu shares edges with 8 Tl and 4 Pu.", "An order of the f orbitals strains the crystal by up to 1.3% and shifts atoms by up to 0.05 Å, which is averaged out in the structure that is given. Before that averaging, Pu has 8 F (2 at 2.37, 4 at 2.41 and 2 at 2.43 Å).", "Occupations of the f shells' natural orbitals, out of 1 for each spin, with U = 1 eV on Pu: Pu, majority 0.99 × 5, 0.07, 0.03 and minority 0.05, 0.02 × 6. These 5f orbitals are found without spin–orbit coupling, which would mix them, so the real states are combinations of them.", "The electrons with a U may settle in several states, and this is the lowest that a search found in this cell. The orbitals with a U have less symmetry than the starting structure, and the atoms were free to follow. An order of f orbitals can distort a crystal far more here than it really does."]}, "run_times": {"relaxation_and_ground_state": ["r²SCAN+U single point, 16 runs (spin-polarised): from 8 s (12 atoms, 36 k-points, light settings) to 38 s (6 atoms, 90 k-points) on 4 vCPUs, summing to 4.8 min.", "r²SCAN+U search for the lowest filling of the orbitals, 3 runs (spin-polarised, light settings): from 17 s (12 atoms, 18 k-points) to 30 s (6 atoms, 24 k-points) on 4 vCPUs, summing to 70 s.", "r²SCAN+U relaxation, 3 runs (6 atoms, spin-polarised): from 65 s (90 k-points, 2 steps) to 3.3 min (90 k-points, 10 steps) on 4 vCPUs, summing to 5.6 min.", "r²SCAN+U relaxation, 3 runs (spin-polarised): from 26 s (6 atoms, 384 k-points, 2 steps) to 1.9 min (12 atoms, 192 k-points, 4 steps) on 16 vCPUs, summing to 3.0 min.", "r²SCAN+U single point with band energies, 2 runs (12 atoms, 192 k-points, spin-polarised): 31 s (bands at 98 k-points) and 34 s (bands at 20 k-points) on 16 vCPUs (AMD EPYC).", "r²SCAN+U single point with band energies (12 atoms, 32 k-points, bands at 11 k-points, spin-polarised): 54 s on 4 vCPUs (Intel Xeon).", "r²SCAN+U+SOC single point with band energies, 2 runs (12 atoms, 32 k-points): 48 s (bands at 11 k-points) and 2.1 min (with a search for the band edges over many further k-points) on 16 vCPUs (AMD EPYC).", "Together these used 2.7 vCPU-hours."]}}